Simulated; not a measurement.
{"formula": "Sc3ZnN", "space_group": "Pm-3m", "property": "plasma frequency and Fermi velocity", "method": {"name": "r²SCAN", "program": "The DFT code and BoltzTraP2 26.3.1", "known_error": "In our tests on 28 metals, its plasma frequencies missed the measured ones by 13% in the median and were mostly too high, most of all in the magnets Fe and FeSn, at 1.7 and 2.6 times the measured."}, "notes": ["BoltzTraP2 interpolated the bands from 570 irreducible k-points. The sums over the Fermi surface are at 300 K, without spin–orbit coupling. The plasma frequency is Drude's, unscreened. All electrons are taken to have one mean free path λ, which isn't calculated. Correlations that make electrons heavier are left out."], "caution": "Some of these results are doubtful; see the notes after them.", "structure": {"cell": {"a": 4.387}, "sites": [["Sc", "3c", 0, 0.5, 0.5], ["Zn", "1a", 0, 0, 0], ["N", "1b", 0.5, 0.5, 0.5]], "relaxed_in": "r²SCAN", "starting_structure": "a calculated one, made by putting other elements into a structure from the Materials Project or the Crystallography Open Database and relaxing it with the learned potential PET-OMat"}, "values": {"plasma_frequency_eV": 0.61, "rms_fermi_velocity_1e5_m_per_s": 1.15, "resistivity_times_mean_free_path_1e-16_ohm_m2": 170}, "ground_state": {"method": "r²SCAN", "program": "dft", "energy_above_hull_meV_per_atom": 11, "magnetic_order": "none"}, "notes_on_the_results": {"notes": ["In this method it has few carriers, whose number rests on a slight overlap of the bands, so these figures are only rough.", "The remaining notes are on the crystal's structure and ground state.", "The crystal lies 11 meV per atom above another structure of this formula, one from OQMD in space group R-3c."]}, "run_times": {"this_property": ["r²SCAN single point with band energies, 6 runs (5 atoms, 9×9×9 k-mesh): from 4 s (bands at 44 k-points) to 9 s (bands at 231 k-points) on 4 vCPUs (AMD EPYC), summing to 42 s.", "r²SCAN single point with band energies (5 atoms, 9×9×9 k-mesh, bands at 570 k-points): 7 s on 16 vCPUs (AMD EPYC).", "BoltzTraP2, band interpolation and Boltzmann transport, 4 runs (5 atoms, 5 bands): from 3 s (231 irreducible k-points) to 7 s (570 irreducible k-points) on 4 vCPUs (AMD EPYC), summing to 18 s.", "Together these used 5.9 vCPU-minutes."]}}